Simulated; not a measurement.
{"formula": "RbK2TlCl4", "space_group": "P2/m", "property": "effective masses", "method": {"name": "r²SCAN+rVV10 without spin–orbit coupling or phonons, as the bare bands' conductivity masses, averaged over each edge's carriers at 300 K", "program": "The DFT code and BoltzTraP2 26.3.1"}, "notes": ["A carrier's mass is the harmonic mean over directions.", "The distance to the next band is the least at one k-point, among the states within 0.1 eV of the edge.", "Spin–orbit coupling on its heavy atoms can change the masses markedly.", "Coordinates of k are in the reciprocal axes of the conventional cell.", "The remaining notes are on the crystal's structure and ground state.", "Without spin–orbit coupling, the gap in r²SCAN+rVV10 of a halide of Tl or Pb is typically about 10% too narrow.", "With spin–orbit coupling a gap in r²SCAN+rVV10 is usually too narrow, so it needn't be nearer the real one than the gap without."], "caution": "Some of these results are doubtful; see the notes after them.", "values": {"electron_mass_mₑ": 0.73, "electron_masses_by_direction_mₑ": {"along b": 0.54, "at 6° from the normal to the ab plane": 0.73, "at 6° from a": 1.1}, "electron_density_of_states_mass_mₑ": 0.74, "effective_density_of_conduction_states_at_300_K_per_cm3": 1.6e+19, "conduction_bottom_at": "zone-boundary point k = (0.5, 0, 0)", "distance_to_the_next_conduction_band_eV": 0.72, "hole_mass_mₑ": 4.1, "hole_masses_by_direction_mₑ": {"at 10° from the normal to the ab plane": 2.2, "at 10° from a": 7.1, "along b": 7.1}, "hole_density_of_states_mass_mₑ": 5.4, "effective_density_of_valence_states_at_300_K_per_cm3": 3.1e+20, "valence_top_at": "zone-boundary point k = (0, 0, 0.5)", "distance_to_the_next_valence_band_eV": 0.87}, "structure": {"cell": {"a": 7.736, "b": 4.471, "c": 7.815, "beta": 109.26}, "sites": [["Rb", "1a", 0, 0, 0], ["K", "1f", 0, 0.5, 0.5], ["K", "1g", 0.5, 0, 0.5], ["Tl", "1e", 0.5, 0.5, 0], ["Cl", "2m", 0.2483, 0, 0.7388], ["Cl", "2n", 0.2565, 0.5, 0.2623]], "relaxed_in": "r²SCAN+rVV10", "starting_structure": "a calculated one from the Alexandria database"}, "ground_state": {"method": "r²SCAN+rVV10", "program": "dft", "energy_above_hull_meV_per_atom": 12, "magnetic_order": "none"}, "notes_on_the_results": {"on_the_method": {"known_error": "We have no test on bands as narrow as its holes', whose masses depend strongly on the functional, and whose real carriers often hop as small polarons."}}, "run_times": {"this_property": ["r²SCAN+rVV10 single point with band energies, 5 runs (8 atoms, 36 k-points): from 5 s to 7 s (both of those: bands at 320 k-points) on 16 vCPUs, summing to 32 s.", "BoltzTraP2, band interpolation and Boltzmann transport (8 atoms, 2 bands, 598 irreducible k-points): 8 s on 4 vCPUs (AMD EPYC).", "Together these used 9.1 vCPU-minutes."]}}